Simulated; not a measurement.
{"formula": "Ca2YRuO6", "space_group": "Pc", "property": "Mössbauer parameters", "of": {"nucleus": "99Ru"}, "method": {"name": "r²SCAN", "program": "dft", "known_error": "In our tests its isomer shifts missed 11 measured ones by 0.06 mm/s on average, of a range of 1.9."}, "notes": ["The parameters are for atoms at rest. Velocities are for the γ ray of 89.4 keV. The coupling is eQVzz, for the excited level's tabulated quadrupole moment Q of +231 mb (Stone, IAEA, INDC(NDS)-0833, 2021).", "The hyperfine field rests on the calculated magnetic order, leaves out its orbital and dipolar parts, which can be as large, and isn't given as a value. In our tests on two oxides, with parallel spins, it was 0.9 and 2.9 times the measured one.", "The isomer shift is against Ru metal, from the density at the nucleus by a straight line that is fitted to the measured shifts of 11 sites. Four of those are complex ions, which we calculated in salts of our own choice. We haven't compared this nucleus's calculated couplings with measured ones.", "The gradients are those of the magnetic state, whose order, uneven filling of the orbitals or slight distortion can give a site a gradient or an asymmetry that the structure's symmetry forbids.", "The gradient at Ru depends on how its open d shell is filled, which spin–orbit coupling, left out here, can change. In our tests on four salts of Fe with nearly degenerate d orbitals, the splittings were mostly 1.6 to 3 times too large.", "The remaining notes are on the crystal's structure and ground state.", "r²SCAN can choose the wrong magnetic order, or give one to a crystal that really has none."], "caution": "The crystal's structure or ground state is in some doubt; see the notes after the results.", "values": {"sites": {"Ru": {"isomer_shift_mm_per_s": 0.07, "quadrupole_coupling_mm_per_s": -0.22, "Vzz_1e21_V_per_m2": -2.81, "asymmetry": 0.43, "Vzz_axis": "towards a neighbouring O", "contact_hyperfine_field_T": null}}}, "structure": {"cell": {"a": 5.469, "b": 5.807, "c": 9.655, "beta": 124.6}, "sites": [["Ca", "2a", 0, 0.1899, 0], ["Ca", "2a", 0.2642, 0.2419, 0.746], ["Y", "2a", 0.5301, 0.318, 0.4901], ["Ru", "2a", 0.7632, 0.2495, 0.2459], ["O", "2a", 0.1267, 0.1922, 0.4729], ["O", "2a", 0.4179, 0.3137, 0.0184], ["O", "2a", 0.5272, 0.0804, 0.3049], ["O", "2a", 0.662, 0.4758, 0.8226], ["O", "2a", 0.8441, 0.0392, 0.6699], ["O", "2a", 0.9942, 0.4343, 0.1924]], "relaxed_in": "r²SCAN", "starting_structure": "a guess, made by putting other elements into another crystal's structure, and relaxing or resizing it with learned potentials"}, "ground_state": {"method": "r²SCAN", "program": "dft", "energy_above_hull_meV_per_atom": 13, "magnetic_order": "antiferromagnetic"}, "notes_on_the_results": {"notes": ["At Ru the calculation gives a contact hyperfine field of size 50.3 T.", "By Löwdin's projections, Ru's d orbitals hold 5.93 electrons, and dxy + dx²−y² − (dxz + dyz)/2 − dz² is 0.00, with z along the axis of Vzz. These counts move charge from anions to cations, so they compare only between sites with like neighbours, and to about 0.03 electron. A positive imbalance makes Vzz more positive, but uneven p orbitals, which aren't counted, often outweigh it.", "The remaining notes are on the crystal's structure and ground state.", "Without a U, the gap in r²SCAN of a compound with moments on an open d shell can be several times too narrow.", "The ground state leaves out spin–orbit coupling, which is strong on Ru, and can change or remove the moments, and with them the order and any gap."]}, "run_times": {"this_property": ["r²SCAN single point with electric field gradients (40 atoms, 75 k-points, spin-polarised): 77 s on 16 vCPUs (AMD EPYC).", "r²SCAN single point (40 atoms, 75 k-points, spin-polarised): 2.0 min on 16 vCPUs (AMD EPYC).", "Together these used 53 vCPU-minutes."]}}